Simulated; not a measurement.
{"property": "capture of carriers at a defect's level", "host": "α-quartz SiO₂", "formula": "SiO2", "space_group": "P3_221", "defect": "Mg on a site of Si next to an interstitial F", "symbol": "Mg_Si–F_i", "level": "(0/-1)", "method": "Every value is calculated by DFT, and not measured, in our plane-wave PAW DFT code. Each is under its method's name: the screened hybrid HSE06; DD-r²SCAN, which is r²SCAN with a share of 1/ε∞ = 0.417 of unscreened exact exchange; the middle-range hybrid HISS; or plain r²SCAN, whose gap is too narrow. The cell has 144 sites, on r²SCAN's lattice, with one mean-value k-point and smooth cutoffs centred on 510 eV (HSE06 and HISS) and 570 eV (DD-r²SCAN and r²SCAN). Each charge's start came from a search of many sites, shapes and spins in r²SCAN and HSE06, on an earlier build. HSE06 relaxed those starts. To find two states that a downhill path joins, one charge's structure is then given the other charge and relaxed. Each method relaxed both states at those spins, and followed each along the line through the minima, with closed shells kept unpolarised. Lower electronic states were searched for at both minima's structures, and not at the other points. The points take a looser SCF tolerance than the default, which moved a test's energy by under 0.2 meV. Where the carrier leaves its orbital on the defect, the difference of the two curves is extended as a straight line. Levels have Kumagai and Oba's correction (Phys. Rev. B 89, 195205), and count from that method's own band edges. The ions beyond the cell are added, as a second vibration that a point charge displaces, to the relaxation energies, Huang–Rhys factors, light, barriers and cross-sections. Cross-sections follow Alkauskas, Yan and Van de Walle (Phys. Rev. B 90, 075202), on each method's anharmonic curves. All take HSE06's electron–phonon coupling with the bands within 26 meV of the edge, uncorrected for the cell's charge, and a point charge's Sommerfeld factor at HSE06's harmonic mean mass. That analysis is by our own code. There is no spin–orbit coupling, dispersion term, vibrational entropy or narrowing of the gap by vibrations.", "lab_check": {"result": "This kind missed most of the marks that were set before it was compared with measurements. Only its levels passed. The figures are HSE06's, mostly for Si, Ge and GaN, and no gate oxide or silicon nitride was checked.", "levels": "Passed in HSE06 and DD-r²SCAN, and missed in the other two. 55 of 57 were found, and missed by 0.13 eV on average (10% of the gap), and by up to 0.67. DD-r²SCAN's missed by 0.13, HISS's by 0.18 and r²SCAN's by 0.28. Differences within a host missed by 0.14 eV, which is 90% of their mean size, though those over 0.2 eV had the right sign in 93% of pairs. The only three in oxides (Ga₂O₃ and ZnO) were all about 0.4 eV too shallow (34 to 71% of their depth). HSE06's gaps of GaN and AlN are 8% too narrow, and the other hybrids' 5 to 16% too wide. Oxides' gaps may be further off.", "relaxation_energies": "Missed. 20 were too large by 0.17 eV on average (53% of the measured mean), as an offset and not a factor, and the other hybrids' were larger still. In GaN about 0.07 eV of that comes from how the measured ones are defined. Changes within a host were good to 28%, and those over 0.1 eV had the right sign in 96% of pairs. Ten phonon energies were 37% too low, largely as they leave out the ions beyond the cell.", "light": "Missed. All 16 energies were too low, by 0.45 eV on average (17%; DD-r²SCAN's missed by 12% and HISS's by 11%) and by up to 1.3 in ZnO, though changes over 0.2 eV within a host all had the right sign. Ten widths in GaN were within 11% on average, but their order was unreliable.", "cross_sections": "Missed badly. 30 of 44 got a value. The 16 that release under three times their relaxation energy were off by a median factor of 10, and by up to 10⁵. The other 14 were off by a median factor of about 6,000, and by up to 10¹⁰ or more, nearly all too low, as were all 7 at attractive centres.", "barriers": "Missed. The cross-sections' own had a value for only 11, which missed by 0.02 eV on average, or as much as their size. Of the 16 classical barriers on the curves, 8 were under 0.1 eV, and the rest were 0.12 to 2.3 eV. So a high barrier or a small cross-section here doesn't show that the real capture is slow."}, "known_error": "A random sample, of 69 levels of 25 defects, was repeated in HSE06 in a cell about twice as large, at one k-point. In gaps over 2 eV the levels moved by 0.3% of the gap on average, the relaxation energies by 1.5% of their mean and the barriers by 5% of theirs. In narrower gaps those were 1.3%, 7% and 27%, the last mostly in a few cases. Cross-sections typically moved under twofold, but at worst by over 10⁵ (in Ge). By the later, fuller set of those repeats, about one in nine distances between the minima, and one in seven Huang–Rhys factors, moved by 10% or more. Searching 26 crossings in all coordinates changed their barriers by about 20% of their mean, and lowered 5 by over 0.1 eV. In a small cell, VASP's HSE06 repeated 172 sums of the two relaxation energies to 0.3% of their mean in the wider gaps, and to 0.5% in the narrower. In one more it ended in another electronic state, and was 55% higher. A barrier that rests on an extended curve is rough. Searching 61 defects again, with three times the random moves, found a lower state at 7 of their 183 stable charges (4%).", "definitions": "Q is the mass-weighted distance along the straight line from the higher charge's minimum (x = 0) to the lower's (x = 1). A charge's relaxation energy is its energy at the other's structure above its own minimum. Its phonon energy is from the cell's curvature along Q about that minimum, and its Huang–Rhys factor counts the phonons in its relaxation. A barrier on the curves is the least classical energy at which the two states meet, with the carrier at its band's edge. Tunnelling or a crossing off the line can make a real activation energy far lower, and a repulsive centre's field adds to it. Marcus's is (released − λ)²/4λ, for the mean relaxation energy λ, where the two are within twofold. A capture is inverted if it releases more than the final charge's relaxation energy. Light's energies are vertical ones, between the level and that band's edge. They're given where they lie in the gap and both charges keep the carrier on the defect, and don't show that it glows. A width is at half height, for a Gaussian. It takes one vibration along the line for all those in the cell, and so is narrower than they would give wherever soft and stiff ones both take part. A cross-section is for direct capture by many phonons alone, into one final structure, and is the coefficient over √(3kT/m), with the density-of-states mass. It leaves out capture through excited or hydrogen-like states, other vibrations, Auger capture and light, so a real one can be far larger. The carrier is taken to be in its band, though many oxides trap holes by themselves. A host's atom between the sites, with an empty site beside it, has sometimes just swung aside by about 1 Å, with its bonds whole. A small v is a vacancy.", "notes_with_values_in_HSE06_unless_they_name_another_method": ["Some of these results are doubtful; see the notes after them."], "band_gap_eV": {"HSE06": 7.82, "DD-r²SCAN": 10.58, "HISS": 8.97, "r²SCAN": 6.61}, "level_above_valence_band_eV": {"HSE06": 1.93, "DD-r²SCAN": 3.8, "HISS": 2.63, "r²SCAN": 1.29}, "distance_between_the_minima_u½Å": {"HSE06": 4.29, "DD-r²SCAN": 2.7, "HISS": 2.68, "r²SCAN": 3.08}, "longest_move_of_an_atom_Å": {"HSE06": 0.39, "DD-r²SCAN": 0.25, "HISS": 0.25, "r²SCAN": 0.28}, "part_of_each_relaxation_energy_from_ions_beyond_the_cell_eV": 0.33, "states": [{"charge": 0, "net_spin_μB": 1, "structure_in_HSE06": "One F lies between the sites, with 1 O at 1.40 Å. One Mg lies 0.47 Å from a 4-fold site of Si, with 4 O at 1.79 to 2.04 Å. Those two atoms are 2.67 Å apart.", "relaxation_energy_eV": {"HSE06": 0.95, "DD-r²SCAN": 1.58, "HISS": 1.46, "r²SCAN": 0.65}, "phonon_energy_meV": {"HSE06": 22, "DD-r²SCAN": 36, "HISS": 36, "r²SCAN": 20}, "Huang_Rhys_factor": {"HSE06": 31.0, "DD-r²SCAN": 37.0, "HISS": 34.0, "r²SCAN": 18.0}}, {"charge": -1, "net_spin_μB": 0, "structure_in_HSE06": "One F lies between the sites, with 1 O at 1.41 Å. One Mg lies 0.46 Å from a 4-fold site of Si, with 4 O at 1.83 to 2.14 Å. Those two atoms are 2.69 Å apart.", "relaxation_energy_eV": {"HSE06": 1.57, "DD-r²SCAN": 1.72, "HISS": 1.71, "r²SCAN": 1.09}, "phonon_energy_meV": {"HSE06": 23, "DD-r²SCAN": 44, "HISS": 43, "r²SCAN": 26}, "Huang_Rhys_factor": {"HSE06": 56.0, "DD-r²SCAN": 35.0, "HISS": 34.0, "r²SCAN": 32.0}}], "electron_capture": {"reaction": "Mg_Si–F_i(0) + e⁻ → Mg_Si–F_i(-1)", "centre": "neutral", "energy_released_eV": {"HSE06": 5.89, "DD-r²SCAN": 6.78, "HISS": 6.34, "r²SCAN": 5.32}, "barrier_rests_on_an_extended_curve_in": "HSE06, DD-r²SCAN, HISS and r²SCAN", "barrier_on_the_curves_eV": {"DD-r²SCAN": "over 2.5", "HISS": "over 2.5", "r²SCAN": "over 2.5"}, "Marcus's_barrier_eV": {"HSE06": "over 2.5", "DD-r²SCAN": "over 2.5", "HISS": "over 2.5", "r²SCAN": "over 2.5"}, "emitted_light_eV": {"HSE06": 4.32, "DD-r²SCAN": 5.06, "HISS": 4.63, "r²SCAN": 4.23}, "its_width_at_0_K_eV": {"HSE06": 0.65, "DD-r²SCAN": 0.72, "HISS": 0.72, "r²SCAN": 0.61}, "absorbed_light_that_frees_the_carrier_eV": {"HSE06": 6.84, "DD-r²SCAN": 8.37, "HISS": 7.8, "r²SCAN": 5.97}, "doubts_on_the_cross_section": "In HSE06 the capture releases over three times its relaxation energy, where one vibration gives far too little, and other routes usually take over. The coupling along the line is very weak, as it is where symmetry forbids it, so other vibrations, or a band just past the edge, may carry the capture.", "direct_multiphonon_cross_section_at_300_K_cm²": {"HSE06": "under 1e-24", "r²SCAN": "under 1e-24"}, "in_HSE06": {"coupling_eV_per_u½Å": 0.0011, "coupling_taken_at": "Mg_Si–F_i(0)", "Sommerfeld_factor_at_300_K": 1.0}}, "hole_capture": {"reaction": "Mg_Si–F_i(-1) + h⁺ → Mg_Si–F_i(0)", "centre": "attractive", "energy_released_eV": {"HSE06": 1.93, "DD-r²SCAN": 3.8, "HISS": 2.63, "r²SCAN": 1.29}, "barrier_rests_on_an_extended_curve_in": "DD-r²SCAN and HISS", "barrier_on_the_curves_eV": {"HSE06": "not found, as the level stops moving"}, "Marcus's_barrier_eV": {"HSE06": 0.09, "DD-r²SCAN": 0.69, "HISS": 0.17, "r²SCAN": 0.05}, "emitted_light_eV": {"HSE06": 0.98, "DD-r²SCAN": 2.21, "HISS": 1.17, "r²SCAN": 0.64}, "its_width_at_0_K_eV": {"DD-r²SCAN": 0.7, "r²SCAN": 0.5}, "absorbed_light_that_frees_the_carrier_eV": {"HSE06": 3.5, "DD-r²SCAN": 5.52, "HISS": 4.34, "r²SCAN": 2.38}, "doubts_on_the_cross_section": "An attractive centre often captures much faster through its hydrogen-like states. A value over 1.0e-14 cm² passes what s-wave scattering allows at 300 K, so it only shows that the capture is very fast.", "direct_multiphonon_cross_section_at_300_K_cm²": {"r²SCAN": 4.9e-14}, "in_HSE06": {"coupling_eV_per_u½Å": 0.02, "coupling_taken_at": "Mg_Si–F_i(0)", "Sommerfeld_factor_at_300_K": 63.0}}, "agreement_between_methods": {"the_level_lies": {"in the gap's lower half": "HSE06, DD-r²SCAN, HISS and r²SCAN"}, "the_lower_barrier_on_the_curves_is": {"the hole's": "DD-r²SCAN, HISS and r²SCAN"}, "the_electron's_capture_is": {"inverted": "HSE06, DD-r²SCAN, HISS and r²SCAN"}, "the_hole's_capture_is": {"inverted": "HSE06, DD-r²SCAN, HISS and r²SCAN"}, "range_of_λ_among_the_hybrids_as_percent_of_its_mean": 26}, "atoms_in_HSE06": {"orbital_that_takes_the_carrier": "By Löwdin's projections at x = 0.5 and one k-point, which can make like atoms differ, it has 46% on O4 (mostly p) and 37% on O3 (mostly p), and 1% on the half of the atoms that is furthest from the defect.", "bonds_and_near_distances_that_change_most_Å_from_0_to_-1": ["O3–O4 2.57 → 3.18", "O1–Mg1 2.043 → 2.138", "Si2–O4 1.621 → 1.553", "O3–Si1 1.602 → 1.549", "O2–Mg1 1.795 → 1.844", "O4–Mg1 1.906 → 1.862", "O5–Si2 1.602 → 1.639"], "columns": "atom | place at x = 0, in Å from the defect's middle | move to x = 1, in Å | moments at x = 0 and 1, in μB | Bader charges likewise", "nearest_atoms": ["F1 | -0.70 -0.96 -0.61 | -0.05 0.01 0.08 | 0.00 0.00 | -0.17 -0.18", "Mg1 | 0.70 0.96 0.61 | -0.22 0.09 0.19 | 0.01 0.00 | 1.76 1.75", "O1 | 0.58 -0.45 -0.87 | -0.05 0.03 0.11 | 0.00 0.00 | -0.73 -0.72", "O2 | 2.40 0.95 1.19 | -0.10 0.05 -0.05 | 0.00 0.00 | -1.66 -1.66", "O3 | -0.44 2.27 0.02 | 0.22 0.19 -0.14 | 0.34 0.00 | -1.38 -1.66", "O4 | -0.73 0.37 1.73 | 0.13 -0.22 0.30 | 0.55 0.00 | -1.18 -1.65", "Si1 | -1.33 2.75 -1.22 | 0.12 0.05 -0.04 | 0.02 0.00 | 3.33 3.33", "Si2 | -2.20 0.51 2.40 | 0.12 -0.13 0.05 | 0.03 0.00 | 3.34 3.33", "O5 | -3.19 0.96 1.23 | 0.12 -0.10 0.01 | 0.01 0.00 | -1.67 -1.68"]}, "curves_in_HSE06": {"columns": "x | Q in u½Å | the cell's energy in eV above its own minimum, of Mg_Si–F_i(0) | of Mg_Si–F_i(-1). Brackets mark a point that the curve leaves out, as one charge's electrons are changing their state there or before it, and a dash one that wasn't obtained.", "points": ["-1.29 | -5.53 | 2.665 | (8.318)", "-1.01 | -4.31 | 1.444 | 6.017", "-0.70 | -3.02 | 0.636 | 4.045", "-0.40 | -1.69 | 0.181 | 2.549", "0.00 | 0.00 | 0.000 | 1.233", "0.25 | 1.07 | 0.059 | 0.676", "0.50 | 2.14 | 0.215 | 0.296", "0.75 | 3.21 | (0.427) | 0.074", "1.00 | 4.29 | (0.619) | 0.000", "1.34 | 5.76 | (0.980) | 0.143", "1.70 | 7.30 | (1.554) | 0.610", "2.06 | 8.82 | – | 1.409", "2.42 | 10.38 | – | 2.605"]}, "repeats": {"HSE06_in_72_sites_at_one_k_point": {"note": "An atom ended 0.4 Å from its start.", "level_above_valence_band_eV": 1.93, "distance_u½Å": 2.37, "relaxation_energies_eV": [1.0, 1.56], "barriers_eV": {"electron": "over 2.5", "hole": "0.2 to 0.4, by where the extension begins"}, "sum_of_that_cell's_own_two_relaxation_energies_at_those_structures_eV": {"HSE06 in our DFT code": 1.721, "HSE06 in VASP 6.6.1, at 600 eV": 1.706}}}, "host_crystal": {"primitive_cell_Å": ["4.9192 0.0000 0.0000", "-2.4596 4.2602 0.0000", "0.0000 0.0000 5.4160"], "supercell_matrix": [[-2, 1, 0], [-2, -3, 0], [2, 1, 2]], "nearest_image_Å": 13, "means_over_directions_in_r²SCAN": {"optical_permittivity": 2.4, "static_permittivity": 4.5, "mean_longitudinal_optical_phonon_meV": 124}, "masses_of_one_band_and_valley_in_HSE06": {"electron": {"density_of_states": 0.49, "harmonic_mean": 0.49}, "hole": {"density_of_states": 4.2, "harmonic_mean": 3.0}}}, "notes_on_the_results": {"notes_with_values_in_HSE06_unless_they_name_another_method": ["The search for starts, in HSE06 or r²SCAN, met a state well under its own lowest Mg_Si–F_i(0), at this charge or another, in which the host had rearranged further or another defect had formed. That state wasn't taken as a start.", "This Mg_Si–F_i(-1) lies 0.74 eV above the lowest that was found at that charge, which is no longer the defect as it's named. The level between the two charges' lowest states is at 1.20 eV from the valence band's edge.", "The search for starts, in HSE06 or r²SCAN, met a state well under its own lowest Mg_Si–F_i(-1), at this charge or another, in which the host had rearranged further or another defect had formed. That state wasn't taken as a start.", "In HSE06 the level stops moving along the line before it reaches the valence band. An excited state, which an extended curve may follow, or other motions could still take it there, so this doesn't show that holes are captured slowly.", "In HSE06 and HISS the carrier changes its orbital on the defect between the minima. The curves keep to one orbital, so barriers beyond that change are less sure.", "In DD-r²SCAN and HISS an atom ended over 0.25 Å from its start, so the values are for another structure than HSE06's.", "A level that involves a strongly relaxed state can depend on the cell. "]}, "run_times": ["HSE06 relaxation and search for lower electronic states in our DFT code, 3 runs (145 atoms): 20 to 28 s each on one H100.", "HSE06 in our DFT code: both charges' relaxations, the points of both curves, and the searches for lower electronic states, 2 runs (73 to 145 atoms): 101 to 160 s each on one H100.", "HSE06 relaxation of the perfect supercell, and band edges in the primitive cell, in our DFT code, 2 runs (72 to 144 atoms): 14 to 15 s each on one H200.", "HSE06 electron–phonon couplings with the band edges in our DFT code (145 atoms): 137 s on one H100.", "DD-r²SCAN in our DFT code: both charges' relaxations, the points of both curves, and the searches for lower electronic states (145 atoms): 249 s on one H100.", "DD-r²SCAN relaxation of the perfect supercell, and band edges in the primitive cell, in our DFT code (144 atoms): 16 s on one H200.", "HISS in our DFT code: both charges' relaxations, the points of both curves, and the searches for lower electronic states (145 atoms): 290 s on one H100.", "HISS relaxation of the perfect supercell, and band edges in the primitive cell, in our DFT code (144 atoms): 24 s on one H200.", "r²SCAN in our DFT code: both charges' relaxations, the points of both curves, and the searches for lower electronic states (145 atoms): 640 s on 32 vCPUs (AMD EPYC 9755).", "r²SCAN relaxation of the perfect supercell, and band edges in the primitive cell, in our DFT code (144 atoms): 10 s on 32 vCPUs (AMD EPYC)."]}